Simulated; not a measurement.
{"formula": "Sr2MnS3", "space_group": "Pnma", "property": "band gap and magnetic moments under pressure", "method": {"name": "r²SCAN, from cells of slightly less and more volume with the shape and atoms relaxed, at 0 K", "program": "dft", "known_error": "In our tests of r²SCAN on nine mostly stiff crystals without moments, the gap's dE/d ln V was on average 1.0 eV from the measured one and its dE/dP 7 meV per GPa, though a soft crystal's error per GPa can be many times that, and those tests say nothing of a magnet's slopes."}, "notes": ["The remaining notes are on the crystal's structure and ground state.", "r²SCAN can choose the wrong magnetic order, or give one to a crystal that really has none."], "caution": "The crystal's structure or ground state is in some doubt; see the notes after the results.", "values": {"gap_slope_with_pressure_meV_per_GPa": -52.2, "gap_slope_with_log_volume_eV": 2.66, "least_direct_gap_slope_with_log_volume_eV": 2.66, "log_moment_slope_with_log_volume": 0.11, "hydrostatic_bulk_modulus_GPa": 51.0}, "structure": {"cell": {"a": 8.506, "b": 4.123, "c": 16.503}, "sites": [["Sr", "4c", 0.0828, 0.25, 0.2156], ["Sr", "4c", 0.235, 0.25, 0.9576], ["Mn", "4c", 0.1194, 0.25, 0.6315], ["S", "4c", 0.0131, 0.25, 0.4015], ["S", "4c", 0.1789, 0.25, 0.7733], ["S", "4c", 0.3741, 0.25, 0.5726]], "relaxed_in": "r²SCAN", "starting_structure": "a calculated one from the Alexandria database"}, "ground_state": {"method": "r²SCAN", "program": "dft", "energy_above_hull_meV_per_atom": 21, "band_gap_eV": 2.2, "magnetic_order": "antiferromagnetic"}, "notes_on_the_results": {"notes": ["With 2% less and more volume (steps of 0.02 in ln V), and the shape and atoms relaxed, in the same magnetic order, the pressure changes by +1.07 and −0.97 GPa, which is a bulk modulus of 51.0 GPa. Each 1% of volume changes a by 0.35%, b by 0.28% and c by 0.37%.", "The r²SCAN gap changes by −54 meV when squeezed and by +53 meV when stretched, so dE/d ln V is 2.66 eV and dE/dP is −52.2 meV per GPa.", "The gap stays direct, so the least direct gap has nearly the same slope.", "The integral of the spin density's size, which is 0.81 μB per atom, changes by −0.22% when squeezed and by +0.21% when stretched, so d ln m/d ln V is 0.11.", "The remaining notes are on the crystal's structure and ground state.", "Without a U, the gap in r²SCAN of a compound with moments on an open d shell can be several times too narrow."]}, "run_times": {"this_property": ["r²SCAN relaxation in a fixed cell, 7 runs (48 atoms, 48 k-points, spin-polarised): from 2.3 min (2 steps) to 3.6 min (4 steps) on 16 vCPUs (AMD EPYC), summing to 21 min.", "r²SCAN single point with band energies, 3 runs (48 atoms, 48 k-points, spin-polarised): from 80 s (bands at 20 k-points) to 2.1 min (bands at 40 k-points) on 16 vCPUs (AMD EPYC), summing to 5.0 min.", "Together these used 7.0 vCPU-hours."]}}